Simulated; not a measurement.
{"reaction": "AlF2 → AlF + F", "what": "Loss of F from aluminium difluoride as a radical, in the gas", "about": "Each species is calculated as one uncharged molecule in vacuum, in its lowest form found, whatever its form in a real solid, liquid or vapour. Molecules are chosen to fill series, and some have never been made.", "series": ["Loss of F from MF2 as a radical, in the gas", "Loss of X from AlX2 as a radical, in the gas", "Loss of F from AlFₙ as a radical, in the gas"], "method": {"program": "The DFT code, in Gaussian basis sets, with all electrons and scalar relativity (X2C).", "structures": "Shapes, conformers and spins were searched with the learned potential OrbMol-v2. The lowest few of each spin were then relaxed in PBE0-D3(BJ), which also gave the harmonic vibrations. That used x2c-TZVPPall on C and H, and the energies' basis on other atoms.", "energies": "Single points on those structures, each with a search for lower electronic states, in x2c-TZVPPall (quadruple zeta from K on) with added diffuse functions, and with no counterpoise correction. Open shells are unrestricted, and so is a singlet where that lowers it. Each species has the spin that is lowest in ωB97M-V, which is the main method. ωB97M(2) is a double hybrid.", "CCSD(T)": "On restricted Hartree–Fock orbitals, in x2c-TZVPPall, plus MP2's change on going to x2c-QZVPPall with added diffuse functions. Hf to Hg instead have cc-pwCVTZ-PP and cc-pwCVQZ-PP, with core potentials. The valence is correlated, with any shells just under it, and the rest is frozen. It isn't extrapolated to a complete basis.", "thermal_terms": "An ideal gas at 1 bar, of rigid rotors with PBE0-D3(BJ)'s unscaled harmonic vibrations. The entropy of modes under about 100 cm⁻¹ is damped by Grimme's formula. Only one conformer counts, so entropies and free energies of floppy molecules are rough. All the methods share these terms, and the spin–orbit shift.", "charges_and_bond_orders": "Intrinsic charges and spin populations come from the DFT code's own form of intrinsic atomic orbitals, and bond orders are Wiberg–Mayer indices in similar orbitals.", "spin_orbit_coupling": "Only degenerate radicals' first-order lowering is counted, from their PBE0 orbitals, or for a free atom from the DFT code's built-in PBE atom."}, "check_against_measurements": "This reaction counts as unchecked, as the check had too few cases like it. On 36 measured main-group bond enthalpies (nearly all to H, halogens or alkyls, and none of them to Ga or In), ωB97M-V is off by a mean of 10 kJ/mol (3.1%), and passes the marks that were set beforehand.", "check_of_the_search": "Of 139 random reactions that were searched again, with 2.5 times the effort and other random starts, 0 of 263 species and 2 of 32 saddles came out over 4 kJ/mol lower. The largest fall in a barrier was 41 kJ/mol (13%). The reaction enthalpies moved by a mean of 0.1 kJ/mol (0.04%). That leaves out 1 whose repeat hadn't ended.", "products_less_reactants": {"enthalpy_at_298_K_kJ_per_mol": {"ωB97M-V": 418.6, "PBE0-D3(BJ)": 437.4, "r²SCAN-D4": 466.4, "ωB97M(2)": 429.6, "CCSD(T)": 439.1}, "agreement": "The 5 values agree on its sign. They span 48 kJ/mol, or 11% of ωB97M-V's.", "its_parts_kJ_per_mol": {"ωB97M-V electronic energy": 423.1, "spin–orbit shift": -1.7, "PBE0-D3(BJ) zero-point energy": -6.6, "heating to 298 K": 3.7}, "PBE0-D3(BJ)_entropy_at_298_K_J_per_mol_K": 108, "ωB97M-V_Gibbs_energy_at_1_bar_kJ_per_mol": {"298 K": 386, "500 K": 364, "700 K": 341}, "D3(BJ)_dispersion's_part_of_PBE0's_value_kJ_per_mol": 1.0}, "the_broken_bond_in_PBE0-D3(BJ)": {"ligand": "F", "distances_Å": {"Al–F": 1.647}, "bond_order": 0.69, "relaxed_force_constant_N_per_m": 449, "ligand's_intrinsic_charge_e": -0.61, "ligand's_Bader_charge_e": -0.89, "electronic_energy_to_part_the_unrelaxed_fragments_kJ_per_mol": 441, "their_relaxation_afterwards_kJ_per_mol": {"the rest": 0, "the ligand": 0}}, "ceilings_on_the_rate": {"method": "A rough ceiling, as no path was searched: the equilibrium constant, times the rate at which the two products would rejoin if every collision of hard spheres 5 Å across did so, and at most kT/h. A barrier to rejoining, a change of spin or the need to line up makes the real rate lower, perhaps by powers of ten. It's the forward rate alone, in the high-pressure limit, so a small molecule at a reactor's pressure can be far slower, and a surface far faster. The rates aren't checked against measurements, and an error of 10 kJ/mol changes one 8-fold at 300 °C. The methods share their entropies, whose error can be tenfold too, and isn't in the spread.", "200 °C": {"log10_of_the_rate_per_s": {"ωB97M-V": -30.5, "PBE0-D3(BJ)": -32.6, "r²SCAN-D4": -35.8, "ωB97M(2)": -31.7, "CCSD(T)": -32.8}, "spread_across_methods_in_powers_of_ten": 5.3, "in_ωB97M-V": {"set_by": "the products' parting", "ΔH_kJ_per_mol": 420, "log10_of_the_prefactor_of_exp(−ΔH/RT)_per_s": 15.9}}, "300 °C": {"log10_of_the_rate_per_s": {"ωB97M-V": -22.4, "PBE0-D3(BJ)": -24.2, "r²SCAN-D4": -26.8, "ωB97M(2)": -23.4, "CCSD(T)": -24.3}, "spread_across_methods_in_powers_of_ten": 4.4, "in_ωB97M-V": {"set_by": "the products' parting", "ΔH_kJ_per_mol": 420, "log10_of_the_prefactor_of_exp(−ΔH/RT)_per_s": 15.9}}, "400 °C": {"log10_of_the_rate_per_s": {"ωB97M-V": -16.8, "PBE0-D3(BJ)": -18.2, "r²SCAN-D4": -20.5, "ωB97M(2)": -17.6, "CCSD(T)": -18.4}, "spread_across_methods_in_powers_of_ten": 3.7, "in_ωB97M-V": {"set_by": "the products' parting", "ΔH_kJ_per_mol": 421, "log10_of_the_prefactor_of_exp(−ΔH/RT)_per_s": 15.9}}}, "species": [{"species": "AlF2", "name": "aluminium difluoride", "formula": "AlF2", "spin": "doublet", "⟨S²⟩_in_ωB97M-V": 0.751, "starts_relaxed": {"by the learned potential": 8, "by DFT, until clearly higher": 3}, "in_PBE0-D3(BJ)": {"bonds_to_the_centre": [{"ligand": "F", "count": 2, "distances_Å": {"Al–F": 1.647}, "bond_order": 0.69, "relaxed_force_constant_N_per_m": 449, "ligand's_intrinsic_charge_e": -0.61}], "angles_degrees": {"F–Al–F": [120]}, "centre's_charge_e": {"intrinsic": 1.21, "Bader": 1.78}, "centre's_intrinsic_spin_population": 0.9, "dipole_moment_D": 1.82, "highest_filled_level_eV": -7.08, "orbital_gap_eV": 3.69, "zero_point_energy_kJ_per_mol": 11.2, "entropy_at_298_K_J_per_mol_K": 266, "strongest_harmonic_infrared_bands_[cm⁻¹,km/mol]": [[230, 36], [748, 71], [897, 154]], "atoms_Å": "Al 0.000 0.000 0.000; F -0.377 0.894 1.331; F 1.577 -0.243 -0.406"}}, {"species": "AlF", "name": "aluminium monofluoride", "formula": "AlF", "spin": "singlet", "spins_tried": ["singlet", "triplet"], "starts_relaxed": {"by the learned potential": 18, "by DFT, until clearly higher": 2}, "in_PBE0-D3(BJ)": {"bonds_to_the_centre": [{"ligand": "F", "count": 1, "distances_Å": {"Al–F": 1.666}, "bond_order": 0.71, "relaxed_force_constant_N_per_m": 398, "ligand's_intrinsic_charge_e": -0.62}], "centre's_charge_e": {"intrinsic": 0.62, "Bader": 0.92}, "dipole_moment_D": 1.47, "highest_filled_level_eV": -7.19, "orbital_gap_eV": 5.79, "zero_point_energy_kJ_per_mol": 4.7, "entropy_at_298_K_J_per_mol_K": 215, "strongest_harmonic_infrared_bands_[cm⁻¹,km/mol]": [[778, 114]], "atoms_Å": "Al 0.000 0.000 0.000; F -0.212 -1.468 0.757"}}, {"species": "F", "name": "fluorine atom", "formula": "F", "smiles": "[F]", "spin": "doublet", "⟨S²⟩_in_ωB97M-V": 0.752}], "run_times": ["search over shapes, conformers and spins, with the learned potential OrbMol-v2, 2 runs (2 to 3 atoms): 12 to 14 s each on 4 vCPUs (AMD EPYC, Intel Xeon).", "PBE0-D3(BJ) relaxations and vibrations, in the DFT code, 3 runs (1 to 3 atoms): 4 to 31 s each on 4 vCPUs (AMD EPYC).", "single points in four functionals, with PBE0's charges and bond orders, in the DFT code, 3 runs (1 to 3 atoms): 3 to 17 s each on 4 vCPUs (AMD EPYC).", "CCSD(T) in a triple-zeta basis, and MP2 in a quadruple-zeta one, in the DFT code, 3 runs (1 to 3 atoms): 4 to 9 s each on 4 vCPUs (AMD EPYC).", "PBE0-D3(BJ) single points of the two unrelaxed fragments, in the DFT code (2 atoms): 5 s on 4 vCPUs (AMD EPYC)."]}